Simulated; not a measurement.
{"fragment": "Si2H6", "formula": "Si2H6", "covered_by": "CH3*, 14 in the cell, or 10.3 a nm²", "face": "C54-TiSi₂(111)", "about": "Part of a network of reactions for the thermal atomic layer deposition of TiSi2 on itself. The slab was cut from the crystal at rev-vdW-DF2's lattice (a = 4.805, b = 8.267, c = 8.541 Å), and is 6.9 Å thick, with its lowest 42% of atoms held and Si outermost. In rev-vdW-DF2 it had the lowest surface energy of 26 endings of 9 low-index faces that aren't polar, each in its smallest cell, at chemical potentials midway between those of the film's equilibria with its two neighbouring solids. In rev-vdW-DF2's tests of this slab with Cl, CO and an adatom, a finer k-mesh than the energies' moved an energy of adsorption by up to 0.01 eV (1.1%), a wider cell (where the site was the same) by 0.006 eV (0.5%), and more held layers by 0.04 eV (3.5%), where the percentages are of those energies' mean size. The film is taken to be this form of the crystal, though it may grow in another, or be amorphous.", "method": "Plane-wave PAW DFT in our DFT code. rev-vdW-DF2 made the structures and vibrations, from starts that learned potentials proposed, and r²SCAN+rVV10, optB88-vdW and RPBE are single points on those structures. optB88-vdW is close kin to rev-vdW-DF2, so their agreement shows little. RPBE has no dispersion, so it binds large fragments too weakly, to the slab and to each other. A star marks what is adsorbed. Energies are electronic, with no zero-point energy unless they say so. PET-MAD ran with D3 dispersion. The slab is Ti24Si48, with its lowest 30 atoms held, in a cell of 1.36 nm² by 27.5 Å, with a dipole correction. Its k-mesh is 2×2 shifted for structures and 3×3 for energies, which are extrapolated from a Gaussian smearing of 0.2 eV. Each energy had a search for lower electronic states. rev-vdW-DF2's also tested for a magnet, and the other methods have spin only where it found one. In a bond or a structure the slab's atoms are marked (s) and the layer's (l), and z is from the slab's highest atom under the layer alone. Atoms count as bonded within 1.22 times the sum of their covalent radii plus 0.1 Å, and hollows of different stacking aren't told apart. Wavenumbers are with the slab held still, so by the reduced mass the stretch of a bond to one of its atoms is too low, by up to about half where that atom is much the lighter. The layer is held still too, so the stretch of a heavy atom's bond to one of its light atoms can be several times too low. The layer's copies are spectators, and whatever the equation names is added to them. Every structure has that same count, which stay whole on the slab but are arranged anew, and its energy is taken against the layer alone, as its own search arranged it, which needn't be the lowest way. What is added can squeeze the spectators into the rest of a small cell, which can cost more than on a wide face at this coverage. Only a metal atom that is added, bare or in a complex, may bond to spectators, and not if one of its ligands is their like. Any other bond to one counts as another species, and so as another step. Whether such a layer would form, or last at a process's temperature, isn't tested here.", "the_layer_alone_in_rev-vdW-DF2": {"copies_by_their_bonds": {"C to 1 Si": 9, "C to 1 Si and 1 Ti; H to 1 Ti": 3, "C to 1 Si and 1 Ti": 1, "C to 1 Si and 2 Ti; H to 1 Ti (×2)": 1}, "it_rebuilds_the_face": "It moves atoms of the slab by up to about 1.6 Å."}, "known_errors": ["Against 9 binding energies of H, O and small molecules on Ru, Rh and Ir, derived from measurements, the mean absolute error was 0.33 eV (29% of the mean size) in rev-vdW-DF2, 0.49 (43%) in r²SCAN+rVV10, 0.33 (29%) in optB88-vdW and 0.29 (25%) in RPBE. In rev-vdW-DF2, all of them were too strong. RPBE's error is mostly that of NH₃ and two alkanes, which it binds too weakly or not at all. In rev-vdW-DF2, 7 differences between them of over 0.2 eV (0.61 on average) were 25% off, and 100% had the right sign. So rev-vdW-DF2 missed our pass mark (0.2 eV and 25%, with differences under 50% off and 85% right in sign). Trends between faces are barely tested. No measured case had a halogen, a precursor or a large ligand, or was on Mo or a compound.", "That check is of clean faces. Among spectators only two values were checked, water's binding among O on Ru and CO's barrier to burning among O on Rh (with 0.44 of a layer, against the measured 0.5), and the mean absolute error was 0.18 eV (20% of the mean size) in rev-vdW-DF2, 0.33 (37%) in r²SCAN+rVV10, 0.18 (21%) in optB88-vdW and 0.27 (30%) in RPBE. These are too few for a pass.", "A lower arrangement may exist. A fragment that is no step's reactant has seldom had such a start.", "Of 161 random states and tops on covered faces, a search twice as long from another seed found one lower by over 0.1 eV for 29 (18%), by 1.12 eV at most, and only a higher one for 25. It found one for 1 of the 2 that had none.", "In 14 random cases with no spin in the narrower cells, VASP's r²SCAN+rVV10 gave the saddles' heights over their two ends within 0.008 eV of this program's on average (1.0% of their mean size), and 0.04 eV at worst."], "search": "The learned potential PET-MAD relaxed 112 starts, and then 64 changes to the lowest. The starts brought the free molecule down onto the layer or into a hole in it, or took its poses from the clean face, so a lower form may lie behind a barrier. Some were set aside, as two spectators came within bonding distance (47 starts); one of the slab's atoms left its site (10 starts); it broke up (4 starts); a spectator rose out of contact with the slab (1 start); a spectator broke up (1 start). Another learned potential relaxed the lowest again. DFT relaxed 5 of the proposed structures.", "reaction": "Si2H6(g) → Si2H6*", "its_energy_eV": {"covered": {"rev-vdW-DF2": -0.31, "r²SCAN+rVV10": -0.31, "optB88-vdW": -0.42, "RPBE": 0.18, "range": "0.60 eV, 197% of their mean size (0.11 eV without RPBE)", "signs": "differ, but only by RPBE's"}, "clean": {"rev-vdW-DF2": -0.58, "r²SCAN+rVV10": -0.6, "optB88-vdW": -0.52, "RPBE": 0.21}}, "rise_from_the_clean_face_eV": {"rev-vdW-DF2": 0.27, "r²SCAN+rVV10": 0.3, "optB88-vdW": 0.09, "RPBE": -0.04, "range": "0.34 eV, 194% of their mean size (0.21 eV without RPBE)", "signs": "differ, but only by RPBE's"}, "in_rev-vdW-DF2": {"bonded": "it lies clear of the slab", "bonded_on_the_clean_face": "Si to 1 Si and 1 Ti; H to 1 Si and 1 Ti", "bonds_to_the_slab_Å": "none, and the nearest contact is 4.85 Å", "own_bonds_Å": {"Si1–H2": 1.49, "Si1–H3": 1.49, "Si1–H4": 1.49, "Si1–Si5": 2.35, "Si5–H6": 1.49, "Si5–H7": 1.49, "Si5–H8": 1.5}, "bader_charge_e": 0.0, "bader_charges_e": {"Si1": 1.95, "H2": -0.65, "H3": -0.64, "H4": -0.65, "Si5": 1.93, "H6": -0.65, "H7": -0.65, "H8": -0.65}, "work_function_eV": {"the_layer_alone": 3.64, "with_it": 3.64}, "wavenumbers_cm-1": "35 37 52 57 73 100 159 360 374 417 607 613 809 884 910 911 924 926 2140 2146 2152 2155 2160 2169", "to_the_nearest_spectators_Å": ["H7–H(l) 2.41", "H8–H(l) 2.54", "H3–C(l) 2.98"], "structure_Å": "Si1 0.00 0.00 4.93; H2 0.76 0.75 5.98; H3 0.86 -0.12 3.72; H4 -0.30 -1.37 5.45; Si5 -2.00 1.12 4.45; H6 -2.79 1.34 5.71; H7 -2.84 0.33 3.51; H8 -1.73 2.45 3.84; H(l) -3.85 -0.06 1.35; H(l) -2.20 3.13 1.43; C(l) 1.27 -0.54 0.79"}, "notes": ["Si2H6* is bound differently on the clean face (Si to 1 Si and 1 Ti; H to 1 Si and 1 Ti), so the two faces' values are of unlike states."], "doubts": ["Some of these results are doubtful; see the notes after them."], "notes_on_the_results": {"doubts": ["Si2H6*, with the layer, moves an atom of the slab by about 1.79 Å, so it doesn't simply lie on the face as that was cut.", "In rev-vdW-DF2 2 of 5 starts of Si2H6* didn't stay as they were. The lowest of those became SiH3SiH2* + H*, 2.63 eV above the given state, which may be short-lived.", "In rev-vdW-DF2 2 of 5 starts of Si2H6* on the clean face didn't stay as they were. The lowest of those became SiH3SiH2* + H*, 0.02 eV below the given state, which may be short-lived."]}, "run_times": ["a search for a fragment's layers with the learned potential PET-MAD (168 atoms): 6,295 s on 16 vCPUs (AMD EPYC).", "anneals by molecular dynamics, and relaxations with a learned potential, and not DFT (128 atoms): 128 s on one shared H100.", "relaxations with a learned potential, and not DFT, 2 runs (128 to 136 atoms): 1 to 2 s each on one shared H100.", "rev-vdW-DF2 relaxation of a slab in our DFT code, 10 runs (128 to 136 atoms): 88 to 662 s each on 16 vCPUs (AMD EPYC, Intel Xeon).", "rev-vdW-DF2 single point on a slab in our DFT code, with a search for lower electronic states, 9 runs (128 to 136 atoms): 28 to 579 s each on 16 vCPUs (AMD EPYC, Intel Xeon).", "a search for a fragment's poses with the learned potential PET-MAD (80 atoms): 400 s on 16 vCPUs (AMD EPYC).", "a search for a fragment's poses among spectators with the learned potential PET-MAD (136 atoms): 3,102 s on 16 vCPUs (Intel Xeon).", "r²SCAN+rVV10 single point on a slab in our DFT code, with a search for lower electronic states, 5 runs (128 to 136 atoms): 173 to 496 s each on 16 vCPUs (AMD EPYC, Intel Xeon).", "optB88-vdW single point on a slab in our DFT code, with a search for lower electronic states, 5 runs (128 to 136 atoms): 56 to 105 s each on 16 vCPUs (AMD EPYC, Intel Xeon).", "RPBE single point on a slab in our DFT code, with a search for lower electronic states, 5 runs (128 to 136 atoms): 34 to 120 s each on 16 vCPUs (AMD EPYC, Intel Xeon).", "rev-vdW-DF2 force constants of an adsorbate by finite differences in our DFT code, 2 runs (136 atoms): 433 to 577 s each on 16 vCPUs (Intel Xeon).", "rev-vdW-DF2 relaxation with a molecule's height held in our DFT code, with the learned potential PET-MAD choosing the steps (136 atoms): 152 s on 16 vCPUs (Intel Xeon)."]}